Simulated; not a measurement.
{"formula": "VCo2Pt8", "space_group": "C2/m", "property": "plasma frequency and Fermi velocity", "method": {"name": "r²SCAN", "program": "The DFT code and BoltzTraP2 26.3.1", "known_error": "In our tests on 28 metals, its plasma frequencies missed the measured ones by 13% in the median and were mostly too high, most of all in the magnets Fe and FeSn, at 1.7 and 2.6 times the measured."}, "notes": ["The sums over the Fermi surface are at 300 K, without spin–orbit coupling. The plasma frequency is Drude's, unscreened. All electrons are taken to have one mean free path λ, which isn't calculated. Correlations that make electrons heavier are left out.", "These are the figures of the magnetic order that is given, and can change much with that order.", "The remaining notes are on the crystal's structure and ground state.", "r²SCAN puts the magnetic metals Cr, Fe and Co too low in energy beside many of their compounds, so one that has been made can seem unstable, most of all where that element is among its competing phases.", "r²SCAN can give a metal moments that are too large, or that the real one lacks, and can choose the wrong order."], "caution": "Some of these results are doubtful; see the notes after them.", "structure": {"cell": {"a": 13.937, "b": 3.876, "c": 6.123, "beta": 105.89}, "sites": [["V", "2a", 0, 0, 0], ["Co", "4i", 0.2751, 0, 0.372], ["Pt", "4i", 0.0972, 0, 0.4506], ["Pt", "4i", 0.1823, 0, 0.9165], ["Pt", "4i", 0.363, 0, 0.8145], ["Pt", "4i", 0.4528, 0, 0.2713]], "relaxed_in": "r²SCAN", "starting_structure": "a calculated one from the Alexandria database"}, "values": {"plasma_frequency_eV": 3.5, "rms_fermi_velocity_1e5_m_per_s": 2.75, "resistivity_times_mean_free_path_1e-16_ohm_m2": 12.4, "lowest_plasma_frequency_eV": 3.18, "highest_plasma_frequency_eV": 3.76, "resistivity_times_mean_free_path_along_best_axis_1e-16_ohm_m2": 10.4, "resistivity_times_mean_free_path_along_worst_axis_1e-16_ohm_m2": 15.1, "spin_polarisation_of_current_percent": -11}, "ground_state": {"method": "r²SCAN", "program": "dft", "energy_above_hull_meV_per_atom": 45, "magnetic_order": "ferrimagnetic"}, "notes_on_the_results": {"notes": ["The plasma frequency is 3.76 eV along b, 3.53 at 20° from c and 3.18 at 10° from [101], with a root mean square of 3.50.", "The resistivity times λ is 10.4 × 10⁻¹⁶ Ω m² along b, 12.6 at 19° from c and 15.1 at 19° from the normal to the bc plane, with a harmonic mean of 12.4.", "The mean plasma frequency is 2.33 eV for the majority spin and 2.61 eV for the minority spin, which add in squares. In these sums the two spins have 0.28 and 0.62 states per eV and atom, with root-mean-square velocities of 3.28 and 2.47 × 10⁵ m/s. With one relaxation time, the current's spin polarisation is 11%, in favour of the minority spin.", "A check of the slopes at some points suggests that the interpolation makes the plasma frequency about 3% too low."]}, "run_times": {"this_property": ["r²SCAN single point with band energies, 35 runs (11 atoms, 600 k-points, spin-polarised): from 28 s (bands at 128 k-points) to 74 s (bands at 404 k-points) on 16 vCPUs, summing to 23 min.", "BoltzTraP2, band interpolation and Boltzmann transport, 4 runs (11 atoms): from 5 s (18 bands, 128 irreducible k-points) to 47 s (20 bands, 2,799 irreducible k-points) on 4 vCPUs (AMD EPYC), summing to 67 s.", "BoltzTraP2, band interpolation and Boltzmann transport (11 atoms, 20 bands, 7,676 irreducible k-points): 3.3 min on 32 vCPUs (AMD EPYC).", "Together these used 7.9 vCPU-hours."]}}